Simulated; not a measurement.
{"formula": "ZrCoGe", "space_group": "Pnma", "property": "phonon-limited electrical resistivity", "method": {"name": "An attempt at harmonic phonons and their coupling to each spin's electrons by linear response in PBEsol, without spin–orbit coupling", "program": "dft", "known_error": "It leaves out magnons and disorder of the spins, and in our tests it gave 0.24 to 0.79 times the measured resistivities of seven magnets that are ordered at 300 K, and Fe's current a polarisation of 21%, against 77% measured in a film (arXiv:2412.20531)."}, "notes": ["It's in PBEsol since we don't run r²SCAN's linear response on magnets.", "The remaining notes are on the crystal's structure and ground state.", "r²SCAN can give a metal moments that are too large, or that the real one lacks, and can choose the wrong order."], "caution": "The crystal's structure or ground state is in some doubt; see the notes after the results.", "structure": {"cell": {"a": 6.542, "b": 4.03, "c": 7.104}, "sites": [["Zr", "4c", 0.0017, 0.25, 0.2061], ["Co", "4c", 0.3511, 0.25, 0.9308], ["Ge", "4c", 0.2229, 0.25, 0.6004]], "relaxed_in": "r²SCAN", "starting_structure": "a calculated one from the Materials Project"}, "values": {"resistivity_300K_microohm_cm": null}, "ground_state": {"method": "r²SCAN", "program": "dft", "energy_above_hull_meV_per_atom": 0, "magnetic_order": "antiferromagnetic"}, "notes_on_the_results": {"notes": ["No value is given. PBEsol loses its moments, so the response would be of another state than the ground state's. Either state may be the real one.", "The remaining notes are on the crystal's structure and ground state.", "Learned potentials relaxed some other structures of this formula and put them higher, and DFT didn't calculate them, so one may still be lower."]}, "run_times": {"this_property": ["PBEsol single point, 2 runs (12 atoms): 16 s (54 k-points, spin-polarised) and 19 s (500 k-points) on 4 vCPUs (AMD EPYC).", "PBEsol single point (12 atoms, 500 k-points, spin-polarised): 23 s on 16 vCPUs (AMD EPYC).", "PBEsol relaxation (12 atoms, 224 k-points, spin-polarised, 7 steps): 31 s on 16 vCPUs (AMD EPYC).", "Together these used 17 vCPU-minutes."]}}